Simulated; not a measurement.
{"material": "Li on AlP(001)", "family": "semiconductors under one contact", "design": {"semiconductor": "AlP", "face": "(001)", "contact": "Li"}, "name": "Li on AlP(001)", "semiconductor": "AlP", "semiconductor_face": "(001)", "contact": "Li", "contact_structure": "bcc", "contact_space_group": "Im-3m", "spin": "none, so any magnetic order is left out", "terminating_element": null, "segregated_element": null, "method": "Periodic cells of alternating semiconductor and contact, each with two interfaces and its own orientation of the contact, which takes the strain. The learned potential PET-MAD chose each cell's endings and arrangement. Our DFT code then relaxed all but the semiconductor's middle in r²SCAN (PAW, 480 eV). A barrier joins r²SCAN's Fermi level to the bulk's HSE06 band edges through the electrostatic potential in that middle, with spin–orbit coupling in the valence edge. It and the interface energy are means of the cell's two interfaces. The interface energy is against the bulk semiconductor and the strained contact, whose strain energy is the learned potential's, at the chemical potentials given, which are in the middle of any range that is left free, and against the pure element for any added atoms. That with no reservoir has each cell at the potentials that favour it least, of those that the two crystals allow. A relaxation has settled once its forces are under 0.12 eV/Å and the next step promises under 0.03 eV, or once they are under 0.35 eV/Å and two steps have gained under 0.03 eV.", "check_against_measurements": {"summary": "The calculated electron barriers were compared with 84 published values, for cleanly laid metals and a few silicides on 16 semiconductors, and their difference between two semiconductors under one contact was 0.42 eV off (root mean square), or 0.38 eV without two partly finished cases. Diamond, SiC, GaN and ZnO were then set aside, as their barriers had been 0.6 to 1.2 eV off in separate checks of changing the contact, and on the other eleven it was 0.30 eV off, against 0.58 eV for predicting none, with barriers that were 0.16 eV too low on average, and nearly 0.4 eV on ZnS, ZnTe and CdTe. The difference between two contacts on one III–V crystal was worse than predicting none, and so was that between two nitrides or other such compounds on Si or Ge. On Ge, counting a later comparison, six of the seven contacts that were calculated under 0.35 eV measure 0.49 to 0.60. The ordered alloys, InAs, GaSb, AlSb, AlP, BP, BAs, BeTe, CdSe, the polar faces of CdS, compound contacts on any of these but Si and Ge, hole barriers, interface energies and the effect of changing the face are unchecked.", "properties": {"electron barrier": {"bar": "missed, with an error in a change of 0.42 eV, against a bar of 0.40 and 1.50 for predicting no change, once two partly finished cases are counted", "least_change_taken_as_resolved": "0.45 eV"}}, "failed": {"a barrier's change between two contacts on one III–V crystal": "an error in a change of 0.22 eV, against a bar of 0.40 and 0.17 for predicting no change", "a barrier's change between two nitrides or other such compounds on Si or Ge": "an error in a change of 0.36 eV, against a bar of 0.40 and 0.26 for predicting no change"}}, "notes": ["every interface is clean and at 0 K; the search lets the outer 3 to 4 Å of each crystal mix, which for a reactive metal can take up most or all of the contact, as that may be only 11 Å thick", "the search is short and can miss the lowest arrangement, and the barriers have no image lowering or band bending", "the k-mesh is shifted to leave out the zone's centre, so states at a band's very edge aren't sampled; a negative barrier means that the Fermi level lies in the band, and its size is rough", "VASP supplied the band edges' small steps from the k-mesh to the true extrema, and the spin–orbit shift"], "caution": "Some of these results are doubtful; see the notes after them.", "electron_barrier_eV": 0.0, "hole_barrier_eV": 2.25, "hse06_band_gap_eV": 2.26, "interface_energy_J_per_m2": -1.59, "interface_energy_with_no_reservoir_J_per_m2": -0.92, "values_are": "means over the cells", "cells_without_a_result": 0, "barrier_standard_error_eV": 0.14, "barrier_standard_error_is": "from the difference between a cell's two interfaces", "chemical_potentials_against_the_elements_eV": {"Al": -0.75, "P": -0.75, "Li": 0.0}, "cells": [{"contact_face": "(110)", "contact_strains_percent": [4.5, -4.2], "area_angstrom2": 59.9, "formula": "Al29Li39P37", "electron_barrier_eV": 0.26, "hole_barrier_eV": 2.0, "interface_energy_J_per_m2": -1.82, "rough_electron_barriers_at_the_semiconductors_upper_and_lower_faces_from_the_field_in_its_middle_eV": [0.78, -0.26], "depth_of_the_deepest_atom_whose_bonding_differs_from_the_bulks_angstrom": 5.5, "k_mesh": [4, 4, 1], "largest_force_eV_per_angstrom": 0.092, "relaxation_settled": true, "thickest_mixed_layer_angstrom": 4.4, "contact_atoms": 39, "contact_atoms_over_3.6_angstrom_from_the_semiconductors": 5, "structure_from_the_learned_potential": {"lattice_angstrom": [[-7.738, 0.0, 0.0], [-3.869, -7.738, 0.0], [4.562, 3.308, 33.225]], "species": ["P", "P", "Li", "Li", "Li", "Li", "Li", "Li", "Li", "P", "P", "Li", "Li", "Li", "Li", "Li", "Li", "Al", "Al", "P", "P", "P", "P", "Al", "Al", "Al", "Al", "P", "P", "P", "P", "Al", "Al", "Al", "Al", "P", "P", "P", "P", "Al", "Al", "Al", "Al", "P", "P", "P", "P", "Al", "Al", "Al", "Al", "P", "P", "P", "P", "Al", "Al", "Al", "Al", "P", "P", "P", "P", "Al", "Al", "Al", "Al", "P", "P", "P", "P", "Al", "Al", "Al", "Li", "Li", "Li", "Li", "P", "P", "Li", "P", "P", "Li", "Li", "Li", "Li", "Li", "Li", "Li", "P", "Li", "Li", "Li", "Li", "Li", "Li", "Li", "Li", "Li", "Li", "Li", "Li", "Li", "Li"], "cartesian_positions_angstrom": [[-1.835, -1.609, -11.734], [-5.749, -2.365, -12.215], [-9.771, -5.712, -11.926], [-7.326, -0.483, -11.79], [-7.972, -3.432, -11.626], [-4.114, -0.547, -11.897], [-3.59, -3.287, -11.443], [-5.737, -4.69, -11.59], [-5.782, -7.135, -11.066], [-3.882, -5.767, -10.295], [-7.719, -5.775, -10.358], [-5.786, -2.009, -9.499], [-1.921, -1.93, -9.23], [-7.742, -3.815, -8.943], [-11.632, -7.818, -9.0], [-3.84, -0.094, -9.044], [-3.867, -3.847, -8.863], [-9.659, -5.816, -8.808], [-5.814, -5.76, -8.708], [-5.797, -0.123, -7.637], [-1.926, -3.803, -7.559], [-5.813, -3.724, -7.559], [-1.939, -0.07, -7.561], [0.018, -0.003, -6.136], [-3.886, -0.004, -6.136], [-7.74, -3.866, -6.106], [-3.869, -3.866, -6.105], [-3.869, -5.804, -4.788], [-7.738, -5.804, -4.788], [-7.738, -1.935, -4.788], [-3.869, -1.935, -4.788], [-5.804, -1.935, -3.42], [-1.935, -1.935, -3.42], [-5.804, -5.804, -3.42], [-9.673, -5.804, -3.42], [-5.804, 0.0, -2.052], [-1.935, 0.0, -2.052], [-5.804, -3.869, -2.052], [-1.935, -3.869, -2.052], [-3.869, -3.869, -0.684], [-7.738, -3.869, -0.684], [0.0, 0.0, -0.684], [-3.869, 0.0, -0.684], [-3.869, -1.935, 0.684], [-7.738, -1.935, 0.684], [-3.869, -5.804, 0.684], [-7.738, -5.804, 0.684], [-9.673, -5.804, 2.052], [-5.804, -5.804, 2.052], [-5.804, -1.935, 2.052], [-1.935, -1.935, 2.052], [-1.935, -3.869, 3.42], [-5.804, -3.869, 3.42], [-5.804, 0.0, 3.42], [-1.935, 0.0, 3.42], [-7.738, -7.738, 4.788], [-3.869, -7.738, 4.788], [-3.869, -3.869, 4.788], [-7.738, -3.869, 4.788], [-7.74, -5.815, 6.169], [-3.886, -5.821, 6.167], [-3.856, -1.92, 6.154], [-7.737, -1.92, 6.165], [-9.686, -5.777, 7.512], [-5.79, -1.957, 7.507], [-1.931, -1.961, 7.533], [-5.813, -5.776, 7.55], [-2.031, -3.874, 8.882], [-5.713, -3.836, 8.881], [-5.812, -0.02, 8.97], [-1.966, -0.014, 8.992], [-7.741, -3.864, 10.06], [-7.753, -0.178, 10.396], [-7.778, -7.63, 10.448], [-9.894, -5.67, 10.434], [-5.395, -5.454, 10.572], [-2.356, -2.254, 10.671], [-5.532, -2.245, 10.719], [-7.86, -2.131, 11.679], [-7.608, -5.644, 11.648], [-5.879, -7.308, 12.456], [-3.754, -6.273, 12.133], [-3.933, -1.346, 12.371], [-6.34, -0.688, 12.843], [-3.94, -3.783, 12.87], [-9.556, -5.245, 12.89], [-7.464, -3.862, 13.437], [-1.876, -2.069, 13.58], [-7.997, -7.114, 13.97], [-3.775, -6.042, 14.514], [-9.805, -4.136, 14.961], [-10.202, -5.648, 16.859], [-5.708, -6.942, 16.546], [-4.398, -0.404, 17.179], [-9.505, -2.507, 16.735], [-7.058, -0.993, 16.261], [-4.374, -3.487, 16.027], [-7.65, -4.698, 16.386], [-10.027, -7.146, 19.411], [-8.721, -0.596, 18.95], [-3.449, -2.406, 19.063], [-8.921, -4.405, 19.354], [-6.471, -2.725, 18.537], [-4.795, -5.201, 18.905], [-7.191, -6.58, 19.425]]}, "structure_relaxed_in_r2scan": {"lattice_angstrom": [[-7.738, 0.0, 0.0], [-3.869, -7.738, 0.0], [4.62, 3.247, 33.349]], "species": ["P", "P", "Li", "Li", "Li", "Li", "Li", "Li", "Li", "P", "P", "Li", "Li", "Li", "Li", "Li", "Li", "Al", "Al", "P", "P", "P", "P", "Al", "Al", "Al", "Al", "P", "P", "P", "P", "Al", "Al", "Al", "Al", "P", "P", "P", "P", "Al", "Al", "Al", "Al", "P", "P", "P", "P", "Al", "Al", "Al", "Al", "P", "P", "P", "P", "Al", "Al", "Al", "Al", "P", "P", "P", "P", "Al", "Al", "Al", "Al", "P", "P", "P", "P", "Al", "Al", "Al", "Li", "Li", "Li", "Li", "P", "P", "Li", "P", "P", "Li", "Li", "Li", "Li", "Li", "Li", "Li", "P", "Li", "Li", "Li", "Li", "Li", "Li", "Li", "Li", "Li", "Li", "Li", "Li", "Li", "Li"], "cartesian_positions_angstrom": [[-1.835, -1.604, -11.889], [-5.764, -2.358, -12.215], [-9.777, -5.68, -11.998], [-7.358, -0.551, -11.746], [-7.954, -3.363, -11.549], [-4.104, -0.569, -11.85], [-3.608, -3.188, -11.376], [-5.729, -4.708, -11.668], [-5.785, -7.13, -11.152], [-3.87, -5.778, -10.27], [-7.733, -5.775, -10.318], [-5.757, -2.02, -9.512], [-1.957, -1.93, -9.319], [-7.734, -3.74, -8.953], [-11.627, -7.905, -9.025], [-3.86, -0.163, -9.053], [-3.872, -3.78, -8.884], [-9.66, -5.814, -8.8], [-5.817, -5.766, -8.724], [-5.804, -0.116, -7.616], [-1.923, -3.796, -7.558], [-5.81, -3.738, -7.548], [-1.94, -0.074, -7.567], [0.012, -0.002, -6.166], [-3.886, -0.004, -6.166], [-7.739, -3.868, -6.134], [-3.864, -3.867, -6.135], [-3.869, -5.804, -4.788], [-7.738, -5.804, -4.788], [-7.738, -1.935, -4.788], [-3.869, -1.935, -4.788], [-5.804, -1.935, -3.42], [-1.935, -1.935, -3.42], [-5.804, -5.804, -3.42], [-9.673, -5.804, -3.42], [-5.804, 0.0, -2.052], [-1.935, 0.0, -2.052], [-5.804, -3.869, -2.052], [-1.935, -3.869, -2.052], [-3.869, -3.869, -0.684], [-7.738, -3.869, -0.684], [0.0, 0.0, -0.684], [-3.869, 0.0, -0.684], [-3.869, -1.935, 0.684], [-7.738, -1.935, 0.684], [-3.869, -5.804, 0.684], [-7.738, -5.804, 0.684], [-9.673, -5.804, 2.052], [-5.804, -5.804, 2.052], [-5.804, -1.935, 2.052], [-1.935, -1.935, 2.052], [-1.935, -3.869, 3.42], [-5.804, -3.869, 3.42], [-5.804, 0.0, 3.42], [-1.935, 0.0, 3.42], [-7.738, -7.738, 4.788], [-3.869, -7.738, 4.788], [-3.869, -3.869, 4.788], [-7.738, -3.869, 4.788], [-7.738, -5.816, 6.156], [-3.872, -5.821, 6.149], [-3.861, -1.911, 6.141], [-7.732, -1.915, 6.152], [-9.678, -5.783, 7.524], [-5.79, -1.924, 7.517], [-1.931, -1.932, 7.52], [-5.803, -5.777, 7.532], [-2.032, -3.852, 8.839], [-5.673, -3.838, 8.833], [-5.814, 0.004, 8.983], [-1.955, 0.009, 8.978], [-7.718, -3.838, 9.968], [-7.766, -0.129, 10.44], [-7.753, -7.582, 10.461], [-9.938, -5.54, 10.56], [-5.401, -5.417, 10.64], [-2.292, -2.21, 10.628], [-5.459, -2.272, 10.702], [-7.771, -2.137, 11.584], [-7.677, -5.557, 11.546], [-6.152, -6.955, 12.849], [-3.791, -6.305, 12.2], [-3.862, -1.349, 12.3], [-6.305, -0.722, 12.869], [-3.717, -3.824, 12.876], [-9.354, -5.77, 13.273], [-7.427, -3.856, 13.342], [-1.712, -2.043, 13.43], [-7.822, -8.622, 14.669], [-3.911, -6.003, 14.548], [-9.952, -4.046, 14.959], [-10.278, -5.503, 16.924], [-5.81, -6.794, 16.673], [-4.531, -0.336, 17.41], [-9.597, -2.39, 16.656], [-7.093, -0.911, 16.215], [-4.527, -3.557, 16.05], [-7.784, -4.683, 16.178], [-10.116, -7.086, 19.555], [-8.715, -0.603, 19.075], [-3.344, -2.518, 19.103], [-8.858, -4.53, 19.431], [-6.437, -2.802, 18.502], [-4.764, -5.296, 19.12], [-7.161, -6.712, 19.563]]}}, {"contact_face": "(310)", "contact_strains_percent": [4.9, -0.4], "area_angstrom2": 59.9, "formula": "Al30Li37P37", "electron_barrier_eV": -0.04, "hole_barrier_eV": 2.3, "interface_energy_J_per_m2": -1.65, "rough_electron_barriers_at_the_semiconductors_upper_and_lower_faces_from_the_field_in_its_middle_eV": [-0.24, 0.17], "depth_of_the_deepest_atom_whose_bonding_differs_from_the_bulks_angstrom": 4.2, "k_mesh": [4, 4, 1], "largest_force_eV_per_angstrom": 0.113, "relaxation_settled": true, "thickest_mixed_layer_angstrom": 4.6, "contact_atoms": 37, "contact_atoms_over_3.6_angstrom_from_the_semiconductors": 3, "structure_from_the_learned_potential": {"lattice_angstrom": [[7.738, 0.0, 0.0], [0.0, 7.738, 0.0], [2.729, -0.323, 31.913]], "species": ["Li", "Li", "Li", "Li", "Li", "P", "Li", "Li", "Li", "P", "P", "P", "Li", "Li", "Al", "Al", "Li", "Li", "Li", "Al", "P", "P", "P", "P", "Al", "Al", "Al", "Al", "P", "P", "P", "P", "Al", "Al", "Al", "Al", "P", "P", "P", "P", "Al", "Al", "Al", "Al", "P", "P", "P", "P", "Al", "Al", "Al", "Al", "P", "P", "P", "P", "Al", "Al", "Al", "Al", "P", "P", "P", "P", "Al", "Al", "Al", "Al", "P", "P", "P", "P", "Al", "Al", "Li", "Li", "Li", "Li", "Al", "P", "P", "Li", "P", "Li", "P", "Li", "Li", "Li", "Li", "Li", "Li", "P", "Li", "Li", "Li", "Li", "Li", "Li", "Li", "Li", "Li", "Li", "Li", "Li"], "cartesian_positions_angstrom": [[7.253, 2.043, -13.29], [4.381, 3.37, -12.34], [2.358, 5.887, -12.188], [4.481, 0.384, -12.093], [6.839, 7.278, -11.624], [4.664, 5.781, -11.091], [6.824, 4.38, -11.688], [1.636, 3.27, -11.424], [1.615, 0.633, -11.443], [7.374, 1.95, -10.783], [3.605, 1.941, -10.534], [0.501, 5.805, -10.281], [3.698, 4.109, -9.449], [3.696, 7.497, -9.441], [5.574, 1.942, -9.247], [6.023, 5.798, -9.15], [0.091, 0.236, -9.116], [0.085, 3.643, -9.108], [1.938, 1.939, -8.95], [1.638, 5.806, -8.294], [5.781, 3.862, -7.687], [5.779, 0.016, -7.699], [1.951, 0.128, -7.446], [1.953, 3.744, -7.439], [3.91, 3.871, -6.128], [3.898, -0.003, -6.13], [-0.042, 3.864, -6.134], [-0.032, 0.005, -6.137], [3.869, 5.804, -4.788], [3.869, 1.935, -4.788], [0.0, 5.804, -4.788], [0.0, 1.935, -4.788], [5.804, 1.935, -3.42], [5.804, 5.804, -3.42], [1.935, 1.935, -3.42], [1.935, 5.804, -3.42], [5.804, 3.869, -2.052], [5.804, 0.0, -2.052], [1.935, 3.869, -2.052], [1.935, 0.0, -2.052], [0.0, 0.0, -0.684], [0.0, 3.869, -0.684], [3.869, 0.0, -0.684], [3.869, 3.869, -0.684], [0.0, 1.935, 0.684], [0.0, 5.804, 0.684], [3.869, 1.935, 0.684], [3.869, 5.804, 0.684], [1.935, 5.804, 2.052], [1.935, 1.935, 2.052], [5.804, 5.804, 2.052], [5.804, 1.935, 2.052], [1.935, 0.0, 3.42], [1.935, 3.869, 3.42], [5.804, 0.0, 3.42], [5.804, 3.869, 3.42], [3.869, 3.869, 4.788], [3.869, 0.0, 4.788], [7.738, 3.869, 4.788], [7.738, 0.0, 4.788], [3.865, 5.799, 6.171], [3.86, 1.939, 6.176], [7.741, 5.808, 6.172], [7.736, 1.918, 6.195], [1.94, 1.98, 7.532], [1.936, 5.756, 7.51], [5.801, 5.753, 7.506], [5.783, 1.967, 7.527], [5.746, 3.874, 8.948], [1.97, 3.885, 8.954], [5.734, -0.034, 8.937], [1.988, 7.719, 8.955], [7.718, 3.891, 10.224], [7.73, 0.021, 10.239], [5.642, 5.673, 10.58], [2.039, 5.658, 10.591], [2.052, 2.03, 10.494], [3.878, 3.838, 10.557], [3.883, 7.67, 10.526], [7.761, 1.961, 11.74], [-0.043, 5.894, 11.736], [5.705, 1.997, 10.451], [3.8, 5.893, 12.18], [0.593, 4.083, 13.169], [3.878, 1.745, 11.952], [6.292, 0.108, 12.632], [1.826, 7.63, 12.514], [5.8, 5.438, 13.466], [0.471, 1.638, 14.251], [3.282, 3.567, 13.266], [4.119, 0.121, 13.732], [6.066, 0.662, 15.144], [0.163, -1.297, 15.075], [3.064, 5.674, 14.704], [5.813, 2.389, 13.288], [1.39, 3.815, 16.298], [3.297, 1.596, 15.692], [5.458, 6.409, 16.525], [0.235, 0.761, 16.813], [2.586, 6.761, 17.296], [6.328, 3.301, 15.877], [-0.057, 5.49, 18.272], [3.987, 4.064, 17.392], [5.325, 1.085, 17.5]]}, "structure_relaxed_in_r2scan": {"lattice_angstrom": [[7.738, 0.0, 0.0], [0.0, 7.738, 0.0], [2.677, -0.241, 31.891]], "species": ["Li", "Li", "Li", "Li", "Li", "P", "Li", "Li", "Li", "P", "P", "P", "Li", "Li", "Al", "Al", "Li", "Li", "Li", "Al", "P", "P", "P", "P", "Al", "Al", "Al", "Al", "P", "P", "P", "P", "Al", "Al", "Al", "Al", "P", "P", "P", "P", "Al", "Al", "Al", "Al", "P", "P", "P", "P", "Al", "Al", "Al", "Al", "P", "P", "P", "P", "Al", "Al", "Al", "Al", "P", "P", "P", "P", "Al", "Al", "Al", "Al", "P", "P", "P", "P", "Al", "Al", "Li", "Li", "Li", "Li", "Al", "P", "P", "Li", "P", "Li", "P", "Li", "Li", "Li", "Li", "Li", "Li", "P", "Li", "Li", "Li", "Li", "Li", "Li", "Li", "Li", "Li", "Li", "Li", "Li"], "cartesian_positions_angstrom": [[7.313, 2.009, -13.177], [4.291, 3.408, -12.476], [2.376, 5.949, -12.216], [4.593, 0.442, -12.167], [6.907, 7.26, -11.641], [4.765, 5.806, -11.156], [6.82, 4.343, -11.692], [1.632, 3.362, -11.359], [1.679, 0.69, -11.463], [7.447, 1.931, -10.699], [3.666, 1.964, -10.567], [0.558, 5.764, -10.31], [3.772, 4.155, -9.532], [3.755, 7.471, -9.523], [5.61, 1.936, -9.242], [6.074, 5.795, -9.189], [0.152, 0.163, -9.099], [0.13, 3.679, -9.069], [1.977, 1.932, -8.966], [1.926, 5.795, -8.445], [5.802, 3.868, -7.692], [5.8, -0.003, -7.704], [1.955, 0.119, -7.432], [1.956, 3.736, -7.424], [3.911, 3.867, -6.163], [3.91, 0.002, -6.167], [-0.009, 3.87, -6.158], [-0.011, -0.002, -6.165], [3.869, 5.804, -4.788], [3.869, 1.935, -4.788], [0.0, 5.804, -4.788], [0.0, 1.935, -4.788], [5.804, 1.935, -3.42], [5.804, 5.804, -3.42], [1.935, 1.935, -3.42], [1.935, 5.804, -3.42], [5.804, 3.869, -2.052], [5.804, 0.0, -2.052], [1.935, 3.869, -2.052], [1.935, 0.0, -2.052], [0.0, 0.0, -0.684], [0.0, 3.869, -0.684], [3.869, 0.0, -0.684], [3.869, 3.869, -0.684], [0.0, 1.935, 0.684], [0.0, 5.804, 0.684], [3.869, 1.935, 0.684], [3.869, 5.804, 0.684], [1.935, 5.804, 2.052], [1.935, 1.935, 2.052], [5.804, 5.804, 2.052], [5.804, 1.935, 2.052], [1.935, 0.0, 3.42], [1.935, 3.869, 3.42], [5.804, 0.0, 3.42], [5.804, 3.869, 3.42], [3.869, 3.869, 4.788], [3.869, 0.0, 4.788], [7.738, 3.869, 4.788], [7.738, 0.0, 4.788], [3.879, 5.803, 6.163], [3.867, 1.937, 6.164], [7.75, 5.814, 6.169], [7.738, 1.923, 6.183], [1.945, 1.969, 7.537], [1.949, 5.771, 7.526], [5.814, 5.767, 7.521], [5.79, 1.962, 7.532], [5.757, 3.875, 8.936], [1.98, 3.88, 8.942], [5.754, -0.02, 8.944], [2.026, 7.727, 8.945], [7.731, 3.892, 10.243], [7.768, 0.022, 10.246], [5.647, 5.7, 10.57], [2.061, 5.669, 10.589], [2.082, 2.029, 10.537], [3.889, 3.844, 10.609], [3.888, 7.691, 10.592], [7.781, 1.953, 11.717], [-0.029, 5.879, 11.698], [5.721, 1.997, 10.492], [3.826, 5.897, 12.156], [0.62, 4.128, 13.215], [3.898, 1.764, 11.973], [6.384, 0.073, 12.68], [1.857, 7.558, 12.613], [5.809, 5.38, 13.492], [0.61, 1.648, 14.272], [3.36, 3.547, 13.407], [4.152, 0.12, 13.757], [6.142, 0.651, 15.133], [0.194, -1.219, 15.113], [2.969, 5.704, 14.695], [5.84, 2.378, 13.348], [1.353, 3.82, 16.362], [3.451, 1.571, 15.773], [5.454, 6.385, 16.409], [0.243, 0.851, 16.84], [2.616, 6.88, 17.388], [6.26, 3.276, 15.906], [-0.051, 5.62, 18.258], [3.969, 4.056, 17.498], [5.368, 1.06, 17.634]]}}, {"contact_face": "(110)", "contact_strains_percent": [1.6, -4.2], "area_angstrom2": 74.9, "formula": "Al37Li47P45", "electron_barrier_eV": -0.09, "hole_barrier_eV": 2.35, "interface_energy_J_per_m2": -1.58, "rough_electron_barriers_at_the_semiconductors_upper_and_lower_faces_from_the_field_in_its_middle_eV": [0.01, -0.19], "depth_of_the_deepest_atom_whose_bonding_differs_from_the_bulks_angstrom": 4.1, "k_mesh": [4, 4, 1], "largest_force_eV_per_angstrom": 0.07, "relaxation_settled": true, "thickest_mixed_layer_angstrom": 1.9, "contact_atoms": 47, "contact_atoms_over_3.6_angstrom_from_the_semiconductors": 9, "structure_from_the_learned_potential": {"lattice_angstrom": [[3.869, 7.738, 0.0], [-7.738, 3.869, 0.0], [3.921, -0.48, 31.578]], "species": ["Li", "Li", "Li", "Li", "Li", "Li", "Li", "Li", "Li", "P", "P", "P", "P", "P", "Li", "Li", "Li", "Li", "Li", "Li", "Al", "Al", "Al", "Al", "P", "P", "P", "P", "P", "Al", "Al", "Al", "Al", "Al", "P", "P", "P", "P", "P", "Al", "Al", "Al", "Al", "Al", "P", "P", "P", "P", "P", "Al", "Al", "Al", "Al", "Al", "P", "P", "P", "P", "P", "Al", "Al", "Al", "Al", "Al", "P", "P", "P", "P", "P", "Al", "Al", "Al", "Al", "Al", "P", "P", "P", "P", "P", "Al", "Al", "Al", "Al", "Al", "P", "P", "P", "P", "P", "Al", "Li", "Al", "Al", "Li", "Li", "Li", "Li", "Li", "P", "P", "P", "P", "Li", "Li", "Li", "Li", "Li", "Li", "Li", "Li", "P", "Li", "Li", "Li", "Li", "Li", "Li", "Li", "Li", "Li", "Li", "Li", "Li", "Li", "Li", "Li", "Li", "Li", "Li"], "cartesian_positions_angstrom": [[-0.882, 5.639, -13.072], [-1.659, 10.023, -12.128], [0.64, 7.84, -11.926], [-4.249, 7.779, -12.134], [0.709, 3.977, -11.675], [3.606, 7.57, -11.925], [-5.617, 5.282, -11.976], [-2.596, 4.049, -11.43], [-1.999, 7.576, -11.118], [-0.307, 5.839, -10.635], [-3.572, 9.573, -10.614], [0.005, 1.929, -10.445], [-3.936, 5.878, -10.34], [0.107, 9.675, -10.384], [1.934, 5.798, -9.302], [-3.903, 3.883, -9.065], [0.008, 3.994, -9.121], [-3.884, 11.461, -9.179], [-3.965, 7.869, -9.049], [0.097, 7.623, -9.1], [-2.0, 5.824, -8.967], [-1.848, 9.651, -9.022], [-5.852, 5.826, -8.933], [-1.88, 1.912, -8.953], [-1.923, 7.749, -7.536], [-1.928, 3.887, -7.546], [-5.817, 3.835, -7.556], [1.9, 3.897, -7.571], [1.963, 7.715, -7.589], [0.059, 7.741, -6.139], [-3.879, 3.868, -6.113], [-3.922, 7.739, -6.136], [-0.04, -0.001, -6.133], [0.037, 3.87, -6.121], [0.0, 9.673, -4.788], [-3.869, 5.804, -4.788], [-3.869, 9.673, -4.788], [0.0, 1.935, -4.788], [0.0, 5.804, -4.788], [1.935, 5.804, -3.42], [-1.935, 1.935, -3.42], [-1.935, 5.804, -3.42], [-1.935, 9.673, -3.42], [-5.804, 5.804, -3.42], [1.935, 7.738, -2.052], [-1.935, 3.869, -2.052], [-1.935, 7.738, -2.052], [-5.804, 3.869, -2.052], [1.935, 3.869, -2.052], [-3.869, 7.738, -0.684], [0.0, 0.0, -0.684], [0.0, 3.869, -0.684], [0.0, 7.738, -0.684], [-3.869, 3.869, -0.684], [-3.869, 9.673, 0.684], [0.0, 1.935, 0.684], [0.0, 5.804, 0.684], [-3.869, 1.935, 0.684], [-3.869, 5.804, 0.684], [-1.935, 5.804, 2.052], [-1.935, 9.673, 2.052], [-5.804, 5.804, 2.052], [1.935, 5.804, 2.052], [-1.935, 1.935, 2.052], [-1.935, 7.738, 3.42], [-5.804, 3.869, 3.42], [1.935, 3.869, 3.42], [1.935, 7.738, 3.42], [-1.935, 3.869, 3.42], [0.0, 3.869, 4.788], [0.0, 7.738, 4.788], [-3.869, 3.869, 4.788], [-3.869, 7.738, 4.788], [0.0, 0.0, 4.788], [0.027, 5.8, 6.18], [-3.874, 1.932, 6.176], [-3.885, 5.81, 6.17], [-3.884, 9.663, 6.177], [0.009, 1.946, 6.18], [-1.932, 5.77, 7.47], [-1.948, 9.7, 7.493], [-1.933, 1.931, 7.51], [-5.805, 5.837, 7.545], [1.948, 5.778, 7.567], [-1.883, 3.895, 8.902], [2.009, 7.732, 8.936], [-1.928, 7.692, 8.944], [-5.789, 7.732, 9.069], [-5.926, 3.887, 8.909], [-3.901, 3.89, 10.062], [-0.055, 3.989, 10.45], [0.082, 7.745, 10.248], [-3.832, 7.608, 10.398], [-1.812, 5.746, 10.609], [-3.894, 11.564, 10.621], [2.065, 5.907, 10.547], [-2.065, 9.704, 10.347], [-6.082, 5.716, 10.55], [-3.936, 5.612, 11.799], [-3.851, 2.008, 11.537], [0.121, 6.106, 12.09], [-3.75, 9.389, 12.095], [-1.679, 1.955, 10.395], [-5.393, 3.514, 12.484], [-1.51, 8.138, 12.48], [1.544, 8.323, 12.686], [1.685, 3.957, 12.062], [-2.192, 3.58, 12.405], [-3.8, 7.409, 13.454], [-3.76, 11.469, 13.538], [-0.118, 2.047, 12.339], [-0.936, 1.876, 14.823], [2.068, 5.82, 13.846], [-5.875, 5.764, 13.768], [-3.962, 2.258, 14.499], [-0.439, 6.852, 14.583], [-0.134, 4.153, 13.924], [-5.497, 4.168, 16.147], [-2.854, 9.276, 14.916], [-3.138, 5.182, 14.457], [0.865, 8.364, 16.738], [0.277, 5.226, 16.979], [0.348, 2.216, 17.399], [-1.733, 9.445, 17.49], [-2.357, 6.776, 16.797], [-2.409, 3.635, 16.762], [-4.496, 11.036, 16.535], [-5.13, 7.472, 16.139], [-4.528, 5.575, 18.494]]}, "structure_relaxed_in_r2scan": {"lattice_angstrom": [[3.869, 7.738, 0.0], [-7.738, 3.869, 0.0], [3.903, -0.436, 31.474]], "species": ["Li", "Li", "Li", "Li", "Li", "Li", "Li", "Li", "Li", "P", "P", "P", "P", "P", "Li", "Li", "Li", "Li", "Li", "Li", "Al", "Al", "Al", "Al", "P", "P", "P", "P", "P", "Al", "Al", "Al", "Al", "Al", "P", "P", "P", "P", "P", "Al", "Al", "Al", "Al", "Al", "P", "P", "P", "P", "P", "Al", "Al", "Al", "Al", "Al", "P", "P", "P", "P", "P", "Al", "Al", "Al", "Al", "Al", "P", "P", "P", "P", "P", "Al", "Al", "Al", "Al", "Al", "P", "P", "P", "P", "P", "Al", "Al", "Al", "Al", "Al", "P", "P", "P", "P", "P", "Al", "Li", "Al", "Al", "Li", "Li", "Li", "Li", "Li", "P", "P", "P", "P", "Li", "Li", "Li", "Li", "Li", "Li", "Li", "Li", "P", "Li", "Li", "Li", "Li", "Li", "Li", "Li", "Li", "Li", "Li", "Li", "Li", "Li", "Li", "Li", "Li", "Li", "Li"], "cartesian_positions_angstrom": [[-0.869, 5.663, -13.076], [-1.714, 9.971, -12.205], [0.583, 7.865, -12.029], [-4.24, 7.788, -12.181], [0.714, 3.982, -11.692], [3.628, 7.566, -11.972], [-5.584, 5.274, -12.04], [-2.629, 4.07, -11.506], [-2.014, 7.516, -11.219], [-0.298, 5.841, -10.601], [-3.58, 9.58, -10.59], [0.012, 1.931, -10.414], [-3.938, 5.88, -10.328], [0.113, 9.691, -10.392], [1.934, 5.802, -9.324], [-3.896, 3.886, -9.08], [0.004, 3.99, -9.13], [-3.884, 11.467, -9.192], [-3.955, 7.87, -9.065], [0.097, 7.643, -9.134], [-1.997, 5.825, -8.994], [-1.847, 9.653, -9.055], [-5.848, 5.824, -8.944], [-1.887, 1.923, -8.978], [-1.921, 7.75, -7.532], [-1.933, 3.888, -7.536], [-5.814, 3.836, -7.545], [1.905, 3.89, -7.558], [1.959, 7.728, -7.583], [0.062, 7.742, -6.157], [-3.876, 3.867, -6.126], [-3.919, 7.736, -6.151], [-0.044, -0.001, -6.149], [0.034, 3.871, -6.134], [0.0, 9.673, -4.788], [-3.869, 5.804, -4.788], [-3.869, 9.673, -4.788], [0.0, 1.935, -4.788], [0.0, 5.804, -4.788], [1.935, 5.804, -3.42], [-1.935, 1.935, -3.42], [-1.935, 5.804, -3.42], [-1.935, 9.673, -3.42], [-5.804, 5.804, -3.42], [1.935, 7.738, -2.052], [-1.935, 3.869, -2.052], [-1.935, 7.738, -2.052], [-5.804, 3.869, -2.052], [1.935, 3.869, -2.052], [-3.869, 7.738, -0.684], [0.0, 0.0, -0.684], [0.0, 3.869, -0.684], [0.0, 7.738, -0.684], [-3.869, 3.869, -0.684], [-3.869, 9.673, 0.684], [0.0, 1.935, 0.684], [0.0, 5.804, 0.684], [-3.869, 1.935, 0.684], [-3.869, 5.804, 0.684], [-1.935, 5.804, 2.052], [-1.935, 9.673, 2.052], [-5.804, 5.804, 2.052], [1.935, 5.804, 2.052], [-1.935, 1.935, 2.052], [-1.935, 7.738, 3.42], [-5.804, 3.869, 3.42], [1.935, 3.869, 3.42], [1.935, 7.738, 3.42], [-1.935, 3.869, 3.42], [0.0, 3.869, 4.788], [0.0, 7.738, 4.788], [-3.869, 3.869, 4.788], [-3.869, 7.738, 4.788], [0.0, 0.0, 4.788], [0.025, 5.801, 6.165], [-3.874, 1.931, 6.16], [-3.882, 5.808, 6.153], [-3.882, 9.666, 6.16], [0.006, 1.943, 6.164], [-1.933, 5.777, 7.478], [-1.946, 9.701, 7.503], [-1.939, 1.93, 7.518], [-5.801, 5.837, 7.549], [1.948, 5.78, 7.57], [-1.893, 3.896, 8.885], [1.99, 7.732, 8.915], [-1.93, 7.699, 8.927], [-5.767, 7.733, 9.019], [-5.912, 3.889, 8.896], [-3.897, 3.899, 10.099], [-0.033, 3.98, 10.458], [0.074, 7.74, 10.279], [-3.845, 7.626, 10.423], [-1.826, 5.756, 10.657], [-3.903, 11.572, 10.658], [2.049, 5.894, 10.563], [-2.062, 9.706, 10.365], [-6.082, 5.727, 10.572], [-3.949, 5.631, 11.787], [-3.845, 2.009, 11.533], [0.115, 6.1, 12.053], [-3.762, 9.394, 12.056], [-1.683, 1.953, 10.408], [-5.369, 3.532, 12.558], [-1.515, 8.141, 12.558], [1.538, 8.305, 12.757], [1.681, 3.95, 12.192], [-2.176, 3.517, 12.514], [-3.822, 7.449, 13.476], [-3.782, 11.491, 13.538], [-0.11, 2.026, 12.276], [-0.976, 1.891, 14.797], [2.078, 5.833, 13.897], [-5.925, 5.777, 13.816], [-3.92, 2.216, 14.494], [-0.42, 6.845, 14.566], [-0.131, 4.137, 13.98], [-5.492, 4.161, 16.135], [-2.83, 9.3, 14.901], [-3.179, 5.17, 14.414], [0.92, 8.314, 16.723], [0.299, 5.219, 17.012], [0.382, 2.194, 17.416], [-1.716, 9.429, 17.479], [-2.381, 6.789, 16.739], [-2.396, 3.646, 16.704], [-4.496, 11.043, 16.475], [-5.17, 7.511, 16.066], [-4.513, 5.622, 18.439]]}}, {"contact_face": "(110)", "contact_strains_percent": [1.6, -4.2], "area_angstrom2": 74.9, "formula": "Al38Li49P45", "electron_barrier_eV": -0.12, "hole_barrier_eV": 2.37, "interface_energy_J_per_m2": -1.33, "rough_electron_barriers_at_the_semiconductors_upper_and_lower_faces_from_the_field_in_its_middle_eV": [-0.03, -0.21], "depth_of_the_deepest_atom_whose_bonding_differs_from_the_bulks_angstrom": 4.1, "k_mesh": [4, 4, 1], "largest_force_eV_per_angstrom": 0.053, "relaxation_settled": true, "thickest_mixed_layer_angstrom": 1.8, "contact_atoms": 49, "contact_atoms_over_3.6_angstrom_from_the_semiconductors": 16, "structure_from_the_learned_potential": {"lattice_angstrom": [[3.869, 7.738, 0.0], [-7.738, 3.869, 0.0], [3.436, -1.869, 33.193]], "species": ["Li", "Li", "Li", "Li", "Li", "Li", "Li", "Li", "Li", "P", "P", "Li", "P", "P", "P", "Li", "Li", "Li", "Li", "Li", "Al", "Al", "Al", "Li", "Al", "P", "P", "P", "P", "P", "Al", "Al", "Al", "Al", "Al", "P", "P", "P", "P", "P", "Al", "Al", "Al", "Al", "Al", "P", "P", "P", "P", "P", "Al", "Al", "Al", "Al", "Al", "P", "P", "P", "P", "P", "Al", "Al", "Al", "Al", "Al", "P", "P", "P", "P", "P", "Al", "Al", "Al", "Al", "Al", "P", "P", "P", "P", "P", "Al", "Al", "Al", "Al", "Al", "P", "P", "P", "P", "P", "Al", "Al", "Li", "Al", "Li", "Al", "Li", "Li", "Li", "Li", "P", "P", "P", "P", "P", "Li", "Li", "Li", "Li", "Li", "Li", "Li", "Li", "Li", "Li", "Li", "Li", "Li", "Li", "Li", "Li", "Li", "Li", "Li", "Li", "Li", "Li", "Li", "Li", "Li", "Li", "Li"], "cartesian_positions_angstrom": [[2.45, 6.015, -12.49], [-0.009, 7.799, -12.192], [-3.659, 3.602, -11.951], [-1.089, 2.252, -12.695], [-3.611, 7.729, -11.967], [-1.885, 9.606, -12.038], [-1.662, 5.533, -12.063], [-6.591, 4.385, -11.631], [1.228, 3.575, -11.633], [-4.232, 5.741, -10.806], [0.427, 5.825, -10.752], [2.088, 7.899, -10.829], [0.048, 9.587, -10.312], [-3.735, 9.744, -10.397], [-0.183, 1.99, -10.289], [-3.836, 3.986, -9.199], [-3.789, 7.596, -9.229], [-1.978, 5.813, -9.285], [-0.071, 7.53, -9.125], [-0.114, 4.067, -9.171], [2.041, 5.746, -9.044], [-5.873, 5.821, -9.071], [-1.866, 9.654, -8.901], [-7.704, 3.886, -8.958], [-2.009, 1.969, -8.777], [-5.791, 7.723, -7.592], [1.932, 7.664, -7.519], [-1.947, 7.697, -7.585], [-5.773, 3.92, -7.548], [-1.955, 3.956, -7.558], [-0.057, 7.732, -6.127], [-3.831, 3.88, -6.118], [-3.835, 7.738, -6.145], [0.014, -0.003, -6.099], [-0.033, 3.872, -6.146], [0.0, 9.673, -4.788], [-3.869, 5.804, -4.788], [-3.869, 9.673, -4.788], [0.0, 1.935, -4.788], [0.0, 5.804, -4.788], [1.935, 5.804, -3.42], [-1.935, 1.935, -3.42], [-1.935, 5.804, -3.42], [-1.935, 9.673, -3.42], [-5.804, 5.804, -3.42], [1.935, 7.738, -2.052], [-1.935, 3.869, -2.052], [-1.935, 7.738, -2.052], [-5.804, 3.869, -2.052], [1.935, 3.869, -2.052], [-3.869, 7.738, -0.684], [0.0, 0.0, -0.684], [0.0, 3.869, -0.684], [0.0, 7.738, -0.684], [-3.869, 3.869, -0.684], [-3.869, 9.673, 0.684], [0.0, 1.935, 0.684], [0.0, 5.804, 0.684], [-3.869, 1.935, 0.684], [-3.869, 5.804, 0.684], [-1.935, 5.804, 2.052], [-1.935, 9.673, 2.052], [-5.804, 5.804, 2.052], [1.935, 5.804, 2.052], [-1.935, 1.935, 2.052], [-1.935, 7.738, 3.42], [-5.804, 3.869, 3.42], [1.935, 3.869, 3.42], [1.935, 7.738, 3.42], [-1.935, 3.869, 3.42], [0.0, 3.869, 4.788], [0.0, 7.738, 4.788], [-3.869, 3.869, 4.788], [-3.869, 7.738, 4.788], [0.0, 0.0, 4.788], [-0.005, 5.805, 6.186], [-3.894, 1.934, 6.177], [-3.855, 5.8, 6.172], [-3.866, 9.672, 6.175], [0.007, 1.937, 6.172], [1.941, 5.792, 7.501], [-1.945, 1.969, 7.488], [-5.787, 5.764, 7.508], [-1.935, 5.774, 7.538], [-1.951, 9.707, 7.546], [-1.947, 3.843, 8.928], [1.871, 7.759, 8.918], [-5.704, 7.702, 8.953], [-5.811, 3.895, 8.954], [-1.961, 7.74, 8.976], [0.015, 3.793, 10.238], [-0.024, 0.081, 10.286], [1.953, 5.796, 10.389], [-0.037, 7.68, 10.412], [-3.886, 3.822, 10.48], [-3.818, 7.798, 10.525], [-2.073, 5.658, 10.541], [-1.851, 9.778, 10.527], [-2.09, 1.996, 10.549], [-5.632, 5.732, 10.634], [0.007, 5.668, 11.635], [-0.022, 1.955, 11.762], [-3.886, 9.834, 11.769], [-0.066, 9.397, 12.013], [-3.768, 6.097, 12.178], [-1.419, 7.031, 12.996], [-3.662, 3.86, 13.132], [1.729, 6.254, 13.157], [-0.388, 4.008, 13.378], [-5.908, 5.98, 13.378], [-1.978, 1.576, 13.342], [-1.923, 9.765, 13.458], [-7.553, 3.922, 13.415], [-4.188, 8.145, 13.486], [-5.84, 4.287, 16.038], [-3.664, 2.515, 15.777], [-0.784, 1.587, 16.027], [-4.247, 10.147, 15.994], [-2.158, 8.242, 16.201], [0.714, 7.139, 15.875], [-3.471, 5.906, 15.048], [-1.179, 4.444, 16.305], [1.784, 3.884, 16.0], [-2.026, 10.094, 18.433], [0.775, 9.192, 18.513], [3.283, 7.753, 18.617], [-4.008, 7.686, 18.598], [-1.15, 6.634, 18.299], [1.406, 5.578, 18.562], [-3.636, 4.751, 18.117], [-1.18, 3.759, 19.645], [-6.6, 6.142, 18.383]]}, "structure_relaxed_in_r2scan": {"lattice_angstrom": [[3.869, 7.738, 0.0], [-7.738, 3.869, 0.0], [3.492, -1.87, 33.147]], "species": ["Li", "Li", "Li", "Li", "Li", "Li", "Li", "Li", "Li", "P", "P", "Li", "P", "P", "P", "Li", "Li", "Li", "Li", "Li", "Al", "Al", "Al", "Li", "Al", "P", "P", "P", "P", "P", "Al", "Al", "Al", "Al", "Al", "P", "P", "P", "P", "P", "Al", "Al", "Al", "Al", "Al", "P", "P", "P", "P", "P", "Al", "Al", "Al", "Al", "Al", "P", "P", "P", "P", "P", "Al", "Al", "Al", "Al", "Al", "P", "P", "P", "P", "P", "Al", "Al", "Al", "Al", "Al", "P", "P", "P", "P", "P", "Al", "Al", "Al", "Al", "Al", "P", "P", "P", "P", "P", "Al", "Al", "Li", "Al", "Li", "Al", "Li", "Li", "Li", "Li", "P", "P", "P", "P", "P", "Li", "Li", "Li", "Li", "Li", "Li", "Li", "Li", "Li", "Li", "Li", "Li", "Li", "Li", "Li", "Li", "Li", "Li", "Li", "Li", "Li", "Li", "Li", "Li", "Li", "Li", "Li"], "cartesian_positions_angstrom": [[2.455, 6.03, -12.505], [-0.006, 7.804, -12.214], [-3.689, 3.582, -11.975], [-1.119, 2.254, -12.68], [-3.65, 7.709, -11.986], [-1.91, 9.582, -12.062], [-1.703, 5.559, -12.06], [-6.61, 4.377, -11.679], [1.186, 3.606, -11.709], [-4.197, 5.738, -10.766], [0.414, 5.819, -10.735], [2.111, 7.926, -10.921], [0.045, 9.592, -10.297], [-3.731, 9.743, -10.381], [-0.164, 1.989, -10.278], [-3.829, 3.977, -9.212], [-3.784, 7.604, -9.255], [-1.968, 5.816, -9.305], [-0.063, 7.539, -9.154], [-0.108, 4.065, -9.191], [2.04, 5.75, -9.076], [-5.866, 5.822, -9.094], [-1.862, 9.66, -8.907], [-7.704, 3.888, -8.968], [-2.001, 1.966, -8.799], [-5.786, 7.723, -7.588], [1.932, 7.662, -7.515], [-1.944, 7.702, -7.576], [-5.774, 3.923, -7.535], [-1.948, 3.947, -7.548], [-0.055, 7.733, -6.143], [-3.828, 3.878, -6.13], [-3.833, 7.737, -6.16], [0.014, -0.002, -6.112], [-0.027, 3.868, -6.162], [0.0, 9.673, -4.788], [-3.869, 5.804, -4.788], [-3.869, 9.673, -4.788], [0.0, 1.935, -4.788], [0.0, 5.804, -4.788], [1.935, 5.804, -3.42], [-1.935, 1.935, -3.42], [-1.935, 5.804, -3.42], [-1.935, 9.673, -3.42], [-5.804, 5.804, -3.42], [1.935, 7.738, -2.052], [-1.935, 3.869, -2.052], [-1.935, 7.738, -2.052], [-5.804, 3.869, -2.052], [1.935, 3.869, -2.052], [-3.869, 7.738, -0.684], [0.0, 0.0, -0.684], [0.0, 3.869, -0.684], [0.0, 7.738, -0.684], [-3.869, 3.869, -0.684], [-3.869, 9.673, 0.684], [0.0, 1.935, 0.684], [0.0, 5.804, 0.684], [-3.869, 1.935, 0.684], [-3.869, 5.804, 0.684], [-1.935, 5.804, 2.052], [-1.935, 9.673, 2.052], [-5.804, 5.804, 2.052], [1.935, 5.804, 2.052], [-1.935, 1.935, 2.052], [-1.935, 7.738, 3.42], [-5.804, 3.869, 3.42], [1.935, 3.869, 3.42], [1.935, 7.738, 3.42], [-1.935, 3.869, 3.42], [0.0, 3.869, 4.788], [0.0, 7.738, 4.788], [-3.869, 3.869, 4.788], [-3.869, 7.738, 4.788], [0.0, 0.0, 4.788], [-0.003, 5.806, 6.167], [-3.893, 1.935, 6.161], [-3.857, 5.802, 6.159], [-3.867, 9.672, 6.16], [0.005, 1.938, 6.157], [1.939, 5.796, 7.507], [-1.946, 1.97, 7.495], [-5.792, 5.772, 7.515], [-1.932, 5.781, 7.541], [-1.952, 9.706, 7.549], [-1.936, 3.852, 8.906], [1.868, 7.76, 8.901], [-5.707, 7.708, 8.938], [-5.824, 3.898, 8.932], [-1.959, 7.742, 8.961], [0.017, 3.804, 10.253], [-0.032, 0.081, 10.292], [1.953, 5.806, 10.396], [-0.042, 7.692, 10.434], [-3.887, 3.833, 10.49], [-3.817, 7.803, 10.539], [-2.07, 5.668, 10.561], [-1.86, 9.788, 10.539], [-2.087, 2.001, 10.567], [-5.638, 5.735, 10.652], [0.008, 5.683, 11.624], [-0.025, 1.954, 11.73], [-3.888, 9.834, 11.745], [-0.069, 9.426, 11.971], [-3.773, 6.098, 12.14], [-1.436, 7.012, 13.062], [-3.726, 3.871, 13.167], [1.732, 6.207, 13.206], [-0.39, 4.019, 13.436], [-5.903, 5.975, 13.389], [-2.012, 1.584, 13.367], [-1.908, 9.769, 13.485], [-7.552, 3.918, 13.429], [-4.164, 8.141, 13.502], [-5.841, 4.274, 15.983], [-3.667, 2.518, 15.78], [-0.776, 1.597, 16.011], [-4.261, 10.148, 15.953], [-2.161, 8.261, 16.171], [0.699, 7.132, 15.871], [-3.456, 5.888, 15.068], [-1.142, 4.443, 16.31], [1.824, 3.851, 15.982], [-2.004, 10.093, 18.432], [0.762, 9.164, 18.524], [3.328, 7.727, 18.62], [-3.995, 7.712, 18.609], [-1.178, 6.602, 18.273], [1.382, 5.573, 18.557], [-3.649, 4.764, 18.087], [-1.177, 3.736, 19.557], [-6.58, 6.166, 18.363]]}}], "notes_on_the_results": {"notes": ["in cells 1, 2, 3 and 4 the two interfaces together are rich in the semiconductor's anions, as the search could choose among a face's endings and add atoms; a real contact with fewer to draw on could have another barrier", "at electron barriers under 0.04 eV the Fermi level is inside r²SCAN's own conduction band, whose electrons may hold the barrier up", "in all of its cells the two crystals have mixed, so the interface isn't abrupt: the barrier there is that of the mixed layer found, and not of the contact's own crystal and face, and the interface energy includes the heat of that reaction, as far as this thin cell and short search let it go", "the search could add or remove atoms at the chemical potentials given, as if from a reservoir, and the interface energy includes what that gained; had the two crystals been their only source, with pure elements left over, the same cells would give −0.92 J/m², or less if those elements reacted in turn", "in cells 1, 2 and 3 the thin contact has sheared, changed its structure or lost its order, as most atoms in its middle have left its crystal's sites, and the interface energy includes what that gained"]}, "run_times": ["structure search with the learned potential PET-MAD, 5 runs (104 to 132 atoms): 528 to 753 s each on 16 vCPUs (AMD EPYC).", "r²SCAN relaxation in our DFT code, 4 runs (104 to 132 atoms): 63 to 106 s each on 16 vCPUs (AMD EPYC, Intel Xeon).", "r²SCAN single point in our DFT code (105 atoms): 209 s on 16 vCPUs (AMD EPYC).", "r²SCAN single point in our DFT code, 3 runs (104 to 132 atoms): 46 to 102 s each on 16 vCPUs (AMD EPYC)."]}